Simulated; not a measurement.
{"formula": "ScHfCuGa", "space_group": "F-43m", "property": "plasma frequency and Fermi velocity", "method": {"name": "r²SCAN", "program": "The DFT code and BoltzTraP2 26.3.1", "known_error": "In our tests on 28 metals, its plasma frequencies missed the measured ones by 13% in the median and were mostly too high, most of all in the magnets Fe and FeSn, at 1.7 and 2.6 times the measured."}, "notes": ["BoltzTraP2 interpolated the bands from 256 irreducible k-points. The sums over the Fermi surface are at 300 K, without spin–orbit coupling. The plasma frequency is Drude's, unscreened. All electrons are taken to have one mean free path λ, which isn't calculated. Correlations that make electrons heavier are left out.", "These are the figures of the magnetic order that is given, and can change much with that order."], "caution": "The crystal's structure or ground state is in some doubt; see the notes after the results.", "values": {"plasma_frequency_eV": 3.2, "rms_fermi_velocity_1e5_m_per_s": 3.72, "resistivity_times_mean_free_path_1e-16_ohm_m2": 18.9, "spin_polarisation_of_current_percent": -47}, "structure": {"cell": {"a": 6.552}, "sites": [["Sc", "4a", 0, 0, 0], ["Hf", "4b", 0.5, 0.5, 0.5], ["Cu", "4c", 0.25, 0.25, 0.25], ["Ga", "4d", 0.75, 0.75, 0.75]], "relaxed_in": "r²SCAN", "starting_structure": "a calculated one from the Alexandria database"}, "ground_state": {"method": "r²SCAN", "program": "dft", "energy_above_hull_meV_per_atom": 90, "magnetic_order": "ferromagnetic", "kind_of_order_is_decided_in_this_method": false}, "notes_on_the_results": {"notes": ["The mean plasma frequency is 1.64 eV for the majority spin and 2.75 eV for the minority spin, which add in squares. In these sums the two spins have 0.23 and 0.27 states per eV and atom, with root-mean-square velocities of 2.84 and 4.32 × 10⁵ m/s. With one relaxation time, the current's spin polarisation is 47%, in favour of the minority spin.", "The remaining notes are on the crystal's structure and ground state.", "The magnetic order is undecided, since the lowest states are too close to rank with confidence. DFT often gives a metal weak moments that the real one lacks, so this one's may not be real."]}, "run_times": {"this_property": ["r²SCAN single point with band energies, 3 runs (4 atoms, 14×14×14 k-mesh, spin-polarised): from 32 s (bands at 45 k-points) to 54 s (bands at 256 k-points) on 4 vCPUs (Intel Xeon), summing to 2.0 min.", "r²SCAN single point with band energies, 2 runs (4 atoms, 14×14×14 k-mesh, bands at 320 k-points, spin-polarised): 15 to 16 s each on 16 vCPUs (AMD EPYC).", "BoltzTraP2, band interpolation and Boltzmann transport, 3 runs (4 atoms): from 8 s (6 bands, 45 irreducible k-points) to 10 s (7 bands, 104 irreducible k-points) on 4 vCPUs (AMD EPYC), summing to 27 s.", "Together these used 18 vCPU-minutes."]}}